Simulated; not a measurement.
{"formula": "CuSiO3·H2O", "space_group": "R-3", "property": "the elastic constants, and the bulk, shear and Young's moduli", "method": {"name": "small strains, starting from the crystal as relaxed in BLYP", "program": "our DFT code", "run_in": "BLYP", "as_run": ["Our DFT code strained the relaxed crystal, in BLYP."], "in_general": "The cell is strained slightly along each independent direction, its atoms are relaxed, and the elastic constants are read from the stresses, in the ground state's own method and magnetic order. The moduli are Hill's means for a dense polycrystal at 0 K. They say how a perfect crystal gives at first, and nothing of when it yields or breaks. Our DFT code, VASP or ABINIT gives the forces and stresses, and our own scripts fit the constants to them. Outside our DFT code they also relax the atoms, and they correct VASP's stress for its cutoff."}, "notes": ["Our DFT code strained the relaxed crystal, in BLYP."], "structure": {"cell": {"a": 14.909, "c": 7.924}, "sites": [["Cu", "18f", 0.0057, 0.407, 0.4358], ["H", "18f", 0.0261, 0.1479, 0.957], ["H", "18f", 0.059, 0.8915, 0.1927], ["Si", "18f", 0.0412, 0.8245, 0.5419], ["O", "18f", 0.0173, 0.7193, 0.4378], ["O", "18f", 0.0448, 0.8678, 0.0753], ["O", "18f", 0.0651, 0.5599, 0.3815], ["O", "18f", 0.0714, 0.1806, 0.4207]], "relaxed_in": "BLYP", "starting_structure": "a measured one from the Crystallography Open Database"}, "values": {"bulk_modulus_in_GPa": 84, "shear_modulus_in_GPa": 38, "Young's_modulus_in_GPa": 99}, "notes_on_the_results": {"notes": ["Elastic constants in GPa (atoms relaxed under strains of about 1%, x along a and y in the plane of a and b): C₁₁ = 134, C₁₂ = 60.9, C₁₃ = 54.9, C₃₃ = 150, C₄₄ = 38.2, C₁₄ = 8.4, C₁₅ = 5.4.", "A polycrystal, by Hill's mean: bulk modulus 84.4 GPa, shear modulus 37.8 GPa, Young's modulus 98.7 GPa, Poisson's ratio 0.31."]}, "run_times": {"this_calculation": ["Our DFT code, BLYP relaxation in a fixed cell for the elastic constants, 5 runs (96 atoms, 54 k-points, spin-polarised): from 66 s (1 step) to 4.8 min (6 steps) on 16 vCPUs, summing to 17 min.", "Our DFT code, BLYP single point for the elastic constants (96 atoms, 54 k-points, spin-polarised): 44 s on 16 vCPUs (Intel Xeon).", "Together these used 4.7 vCPU-hours."]}}